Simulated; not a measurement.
{"formula": "Ca2CoPdN", "space_group": "P4/mmm", "property": "Bader charges", "method": {"name": "r²SCAN, with Bader's analysis of the density", "program": "our DFT code", "known_error": "In our tests on over 100 crystals, our DFT code's and VASP's mean charges of an element differed by 0.01 e in the median, and by about 0.3 e at most, in perchlorates, where our DFT code's match a calculation with all the electrons."}, "notes": ["A Bader charge is not an oxidation state: in a salt it's usually smaller, and in an alloy it also counts how the atoms share the space.", "Our own script averages the atoms' charges, and gives any maximum of the density on a bond between two like atoms of a non-metal or metalloid to those atoms.", "Electrons between the atoms, as in an electride, count as an atom's unless the density has a maximum there.", "The remaining notes are on the crystal's structure and ground state.", "r²SCAN can give a metal moments that are too large, or that the real one lacks, and can choose the wrong order.", "r²SCAN puts the magnetic metals Cr, Fe and Co too low in energy beside many of their compounds, so this crystal's energy above the hull may be too high."], "caution": "The crystal's structure or ground state is in some doubt; see the notes after the results.", "structure": {"cell": {"a": 4.994, "c": 3.537}, "sites": [["Ca", "2e", 0, 0.5, 0.5], ["Co", "1a", 0, 0, 0], ["Pd", "1c", 0.5, 0.5, 0], ["N", "1b", 0, 0, 0.5]], "relaxed_in": "r²SCAN", "starting_structure": "a calculated one from the Alexandria database"}, "values": {"mean_charges_e": {"Ca": 1.38, "Co": 0.19, "Pd": -1.37, "N": -1.58}, "mean_basin_volumes_Å3": {"Ca": 13.1, "Co": 17.2, "Pd": 31.1, "N": 13.7}}, "ground_state": {"method": "r²SCAN", "program": "our DFT code", "energy_above_hull_meV_per_atom": 42, "magnetic_order": "antiferromagnetic"}, "notes_on_the_results": {"notes": ["The remaining notes are on the crystal's structure and ground state.", "The ground state's bands, in r²SCAN, touch or overlap only slightly, and that functional can close a real gap."]}, "run_times": {"this_property": ["Our DFT code, r²SCAN single point with Bader charges (10 atoms, 720 k-points, spin-polarised): 50 s on 16 vCPUs (AMD EPYC)."]}}